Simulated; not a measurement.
{"formula": "CuClF2", "space_group": "P-1", "property": "magnetic ground state among collinear orders", "method": {"name": "r²SCAN+rVV10", "program": "dft", "known_error": "On insulators without a U in our tests, it told rightly whether a magnet has a net moment or is an antiferromagnet in 124 of 135, missed measured ordered moments by 0.4 μB on average, and gave an order to 9 of 22 that really have none. Its competing phases and elements may have used any of our builds. Put on one zero, their energies agreed within 0.13 meV per atom in nine of ten, but about one magnetic run in fifty ended in another state."}, "notes": ["The moments are spins alone, and a site's is that within a sphere whose radius is about 0.4 of its atom's shortest bond.", "A label such as F1 counts that element's sites, in the structure's order.", "Without a U, the gap in r²SCAN+rVV10 of a compound with moments on an open d shell can be several times too narrow."], "caution": "Some of these results are doubtful; see the notes after them.", "values": {"magnetic_order": "ferromagnetic", "kind_of_order_is_decided_in_this_method": false, "net_moment_μB_per_formula_unit": 1.0, "magnetisation_T": 0.18, "site_moments_μB": {"Cu": 0.76, "F1": 0.12, "F2": 0.12}, "list_of_orders": [{"order": "spins opposed in none of the Cu–Cu pairs at 2.87 Å, none at 3.37 Å and all at 7.41 Å", "energy_meV_per_magnetic_atom": 0.0}, {"order": "spins opposed in none of the Cu–Cu pairs at 2.87 Å, none at 3.37 Å and half at 7.41 Å", "energy_meV_per_magnetic_atom": 0.0}, {"order": "parallel spins", "energy_meV_per_magnetic_atom": 0}, {"order": "spins opposed in half of the Cu–Cu pairs at 2.87 Å, all at 3.37 Å and none at 7.41 Å", "energy_meV_per_magnetic_atom": 0.3}, {"order": "spins opposed in all of the Cu–Cu pairs at 2.87 Å, all at 3.37 Å and all at 7.41 Å", "energy_meV_per_magnetic_atom": 3.9}]}, "structure": {"cell": {"a": 3.462, "b": 5.223, "c": 7.409, "alpha": 90.88, "beta": 100, "gamma": 100.01}, "sites": [["Cu", "2i", 0.2504, 0.2495, 0.4982], ["Cl", "2i", 0.1175, 0.189, 0.0107], ["F", "2i", 0.2512, 0.5631, 0.3712], ["F", "2i", 0.2534, 0.9375, 0.627]], "relaxed_in": "r²SCAN+rVV10", "starting_structure": "a calculated one from the Alexandria database"}, "ground_state": {"method": "r²SCAN+rVV10", "program": "dft", "energy_above_hull_meV_per_atom": 92}, "notes_on_the_results": {"notes": ["By their coarse meshes of k-points, the list's energies can be several meV off.", "The crystal's relaxation began in space group P1 with 8 atoms in the primitive cell, and ended within 0.03 Å of the higher symmetry of space group P-1.", "The magnetic order is undecided, since the lowest states are too close to rank with confidence. One of them has opposed spins and no net moment, and the values are for another.", "No state is clearly lower than this one, of those found from 24 collinear starts. The list's distances and energies, per Cu, are from rougher runs with fewer k-points, on the structure relaxed from parallel spins. With the two compared states relaxed and with the full k-points, the best other state (spins opposed in half of the pairs at 2.87 Å, all at 3.37 Å and none at 7.41 Å) lies 0.1 meV per Cu lower. That is so slight that parallel spins are shown by convention. The gap depends on the order: in r²SCAN+rVV10 and on the same k-points, another state, with opposed spins and no net moment, has a gap that is 0.06 eV wider. The list leaves out further states, from +0.3 up."]}}